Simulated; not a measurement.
{"property": "formation energy and charge levels of a defect in a 2D semiconductor or insulator", "host": "monolayer WSe₂ (2H)", "formula": "WSe2", "defect": "La on a site of W", "symbol": "La_W", "series": ["Atoms on a site of W, in monolayer WSe₂, with what is put in changing", "Monolayers with La on the site of a cation, with the host changing"], "method": "Plane-wave PAW DFT in our DFT code, on a free-standing monolayer that repeats only in its plane, with no symmetry and no vibrations. r²SCAN+rVV10 made 66 rough relaxations in a cell of 48 sites at one k-point, from different sites, remade bonds, random moves and net spins, and from the lowest neutral shapes among 120 relaxations in the learned potential PET-MAD and in another. r²SCAN+rVV10 relaxed the lowest few at each charge in the main cell of 108 sites at Γ, and HSE06, which has no dispersion here, relaxed the lowest few of those, and each charge's shape at the next. r²SCAN+rVV10 also tried HSE06's lowest. rev-vdW-DF2 relaxed only r²SCAN+rVV10's lowest, or failing that HSE06's. Each of these three functionals has its own lattice, which is held. Forces were brought under 0.025 eV/Å. The charges from −2 to +2 were tried. The screened hybrid is a single point on HSE06's structure. It is r²SCAN with a share of exact exchange that follows the sheet's calculated screening, from 6% at short range to 100% at long range. Spin–orbit coupling is only in the values that name it, which are single points with any moment along the normal. Each listed charge's lowest state in the main cell was tested by our DFT code's search for lower electronic states. A charged cell is corrected to a lone defect by our own form of the dielectric-slab correction (after Komsa and others, Phys. Rev. X 4, 031044), with r²SCAN+rVV10's static polarisabilities and the far atoms' potentials.", "lab_check_and_known_error": "This kind missed its lab check for levels, sites and ionisation energies, and passed it for the type of doping. The levels were measured by tunnelling in Mo and W dichalcogenides on substrates, while these sheets are free, and are themselves uncertain by 0.1 to 0.35 eV. With spin–orbit shifts added, HSE06's one-electron levels missed 21 measured depths by 0.30 eV on average (14% of the gap, against a mark of 10%), mostly by being shallower, and ordered 87% of clearly different pairs rightly. Its charge transition levels missed 12 by 0.29 eV (15%), the screened hybrid's by 0.27 (14%), and both ordered only 55% rightly. HSE06 had the measured type of doping in 24 of 26 cases, and the site, shape or spin in 10 of 14, some of them measured on thicker crystals, and two hosts' ionisation energies missed by 3% on average. Before doubtful measurements were set aside those were 25 of 29, 10 of 15 and, for three hosts, 6%. No formation energy was checked against a measurement. In r²SCAN+rVV10, and mostly in Mo and W dichalcogenides, a cell about twice as large moved formation energies and levels by 0.02 eV on average (under 1% of the mean energy or gap), though a shallow carrier's can move by 0.2. In that functional VASP repeated 49 formation energies to 0.02 eV on average (0.7% of their mean size), and 99 levels to under 0.01 eV (0.3% of the gap). In 59 cases from across this kind, a search with three times the starts found an HSE06 state that was over 0.1 eV lower (4% of a typical gap) at 10 of 195 charges, by up to 0.85 eV, though at none in a Mo or W dichalcogenide.", "definitions": "A defect counts as named while its guests stay near their sites and no other atom leaves its own by most of a bond. Other defects of the same atoms, such as swaps, weren't searched in full. Charge transition levels are thermodynamic, between the lowest shapes and spins found at each charge, and include the weakly screened energy of charging a sheet in vacuum. Of the band gaps, only the screened hybrid's and G₀W₀'s have that energy too, so a level just beyond another method's edge (a negative depth) can be inside a free sheet's gap. The screened hybrid's depths can be a few tenths of an eV too large, as its gap is mostly wider than G₀W₀'s and lacks spin–orbit coupling. A substrate or a dielectric would narrow the gap, and make donors and acceptors shallower. A carrier spreads over the cell if its mean weight on the outer half of the atoms is over 60% of that on all. A charge that is only such a carrier isn't counted, and a method that doesn't hold a charge has no value for its levels. A defect that is positive at mid-gap acts as a donor, and one that is negative as an acceptor, while a neutral one may still be a deep trap. There two charges are given where a level lies within 0.1 eV, and a neutral defect's spread carrier counts as given up. The screening length is 2π times the in-plane polarisability. One-electron levels are Kohn–Sham eigenvalues above that method's valence band, aligned by the far atoms with no charge correction. They're among the ten bands on either side of the last filled one, less those that spread over the cell. Without spin or spin–orbit coupling each holds two electrons. HSE06's solid reservoirs have r²SCAN+rVV10's cells, which are scaled to its own minimum unless they hold layers, chains or molecules. In a limit that is rich in one of the host's elements, the monolayer sets the other's, and no further compound is considered. A method in which the monolayer is unstable against its elements has no such limits. Heights count from the bent sheet, and nearest atoms are in Å from the defect's middle, with z along the normal. Moments are Hirshfeld's. A small v is a vacancy.", "notes": ["La_W(+1) has another spin within 0.05 eV in HSE06, so its spin is undecided.", "La_W(0) has another spin within 0.05 eV in HSE06, so its spin is undecided.", "La_W(0) ended with other moments in r²SCAN+rVV10 with spin–orbit coupling than it started with.", "La_W(-1) is counted, in r²SCAN+rVV10 and the runs that start from it, with a net spin of 0 μB.", "La_W(-1) has another spin within 0.05 eV in HSE06, so its spin is undecided.", "In HSE06 the level to the charge +2 lies well inside the valence band, and isn't listed.", "The charge -3 wasn't tried, and may be stable too."], "host_values": {"lattice_constants_Å": {"HSE06": [3.287], "r²SCAN+rVV10": [3.299], "rev-vdW-DF2": [3.304]}, "bonds_in_HSE06_Å": {"W–Se": [2.52]}, "band_gap_eV": {"HSE06": 2.08, "screened hybrid": 2.58, "r²SCAN+rVV10": 1.7, "rev-vdW-DF2": 1.6, "r²SCAN+rVV10 with spin–orbit coupling": 1.41, "G₀W₀ from r²SCAN, on HSE06's structure": 2.35}, "valence_band_from_the_vacuum_eV": {"HSE06": -5.47, "screened hybrid": -5.77, "r²SCAN+rVV10": -5.34, "rev-vdW-DF2": -5.31, "r²SCAN+rVV10 with spin–orbit coupling": -5.09}, "static_screening_length_in_r²SCAN+rVV10_Å": 44.1, "formation_energy_eV_per_formula_unit": {"HSE06": -1.94, "r²SCAN+rVV10": -1.62, "rev-vdW-DF2": -1.48}}, "formation_energy_when_neutral_eV": {"from double-hcp La and bcc W": {"HSE06": 1.28, "r²SCAN+rVV10": 0.92, "rev-vdW-DF2": 1.15}, "on the two limits": "They are lower bounds, since a guest's own compounds with the host's elements may form first, which can raise them by several eV.", "W-rich, with La from double-hcp La": {"HSE06": 1.28, "r²SCAN+rVV10": 0.92, "rev-vdW-DF2": 1.15}, "Se-rich, with La from double-hcp La": {"HSE06": -0.66, "r²SCAN+rVV10": -0.71, "rev-vdW-DF2": -0.33}}, "charge_with_the_Fermi_level_at_mid_gap": {"HSE06": "0 or -1", "screened hybrid": "0 or -1", "r²SCAN+rVV10": "0 or -1", "rev-vdW-DF2": "-1"}, "charges_stable_within_the_gap": {"HSE06": [0, -1, -2], "screened hybrid": [1, 0, -1, -2]}, "charge_transition_levels": [{"transition": "(+1/0)", "from_the_vacuum_eV": {"HSE06": -5.6, "screened hybrid": -5.61, "r²SCAN+rVV10": -5.55, "rev-vdW-DF2": -5.52}, "above_the_valence_band_eV": {"HSE06": -0.13, "screened hybrid": 0.16, "r²SCAN+rVV10": -0.21, "rev-vdW-DF2": -0.2}, "below_the_conduction_band_eV": {"HSE06": 2.2, "screened hybrid": 2.42, "r²SCAN+rVV10": 1.91, "rev-vdW-DF2": 1.8}}, {"transition": "(0/-1)", "caution": "Some of these results are doubtful; see the notes after them.", "from_the_vacuum_eV": {"HSE06": -4.52, "screened hybrid": -4.54, "r²SCAN+rVV10": -4.54, "rev-vdW-DF2": -4.62, "r²SCAN+rVV10 with spin–orbit coupling": -4.5}, "above_the_valence_band_eV": {"HSE06": 0.95, "screened hybrid": 1.23, "r²SCAN+rVV10": 0.8, "rev-vdW-DF2": 0.69, "r²SCAN+rVV10 with spin–orbit coupling": 0.59}, "below_the_conduction_band_eV": {"HSE06": 1.13, "screened hybrid": 1.35, "r²SCAN+rVV10": 0.9, "rev-vdW-DF2": 0.91, "r²SCAN+rVV10 with spin–orbit coupling": 0.83}, "notes_on_the_results": {"caution": ["At the charge -1, r²SCAN+rVV10 has another shape or spin than HSE06, and rev-vdW-DF2 starts from that."]}}, {"transition": "(-1/-2)", "caution": "Some of these results are doubtful; see the notes after them.", "from_the_vacuum_eV": {"HSE06": -3.69, "screened hybrid": -3.71, "r²SCAN+rVV10": -3.73, "rev-vdW-DF2": -3.84, "r²SCAN+rVV10 with spin–orbit coupling": -3.69}, "above_the_valence_band_eV": {"HSE06": 1.78, "screened hybrid": 2.05, "r²SCAN+rVV10": 1.62, "rev-vdW-DF2": 1.48, "r²SCAN+rVV10 with spin–orbit coupling": 1.4}, "below_the_conduction_band_eV": {"HSE06": 0.3, "screened hybrid": 0.52, "r²SCAN+rVV10": 0.08, "rev-vdW-DF2": 0.12, "r²SCAN+rVV10 with spin–orbit coupling": 0.01}, "notes_on_the_results": {"caution": ["At the charge -1, r²SCAN+rVV10 has another shape or spin than HSE06, and rev-vdW-DF2 starts from that."]}}], "agreement_of_the_methods": "HSE06, r²SCAN+rVV10 and rev-vdW-DF2 agree on the sign of the formation energy from the elements, and span 0.36 eV, or 28% of the largest. HSE06, screened hybrid, r²SCAN+rVV10 and rev-vdW-DF2 agree on its charge at mid-gap, though a level lies close to there. From the vacuum, the 4 functionals' (+1/0) levels span 0.09 eV, or 4% of HSE06's gap. From the vacuum, the 4 functionals' (0/-1) levels span 0.10 eV, or 5% of HSE06's gap. From the vacuum, the 4 functionals' (-1/-2) levels span 0.15 eV, or 7% of HSE06's gap.", "states": [{"charge": 1, "method": "HSE06", "net_spin_μB": 2, "structure": "One La lies on a site of W, with 6 Se at 2.82 (×2) and 2.84 (×4) Å and 6 W at 3.45 (×2), 3.48 (×2) and 3.53 (×2) Å.", "largest_moments_μB": ["W 0.36", "W 0.36", "W 0.33", "W 0.32", "La 0.17", "W 0.06", "W 0.06"], "Bader_charges_e": ["La +1.59"], "one_electron_levels_in_the_gap_eV": {"HSE06": ["0.48: up, empty, 59% on W, 35% on Se, 6% on La", "1.50: up, empty, 71% on W, 27% on Se", "2.02 (×2): up, empty, 52% on W, 46% on Se", "0.49: down, empty, 62% on W, 33% on Se, 5% on La", "0.81: down, empty, 65% on W, 29% on Se, 6% on La", "0.90: down, empty, 56% on W, 35% on Se, 9% on La", "1.80: down, empty, 64% on W, 34% on Se"]}, "charge_correction_eV": 0.7, "nearest_atoms": ["La 0.00 0.00 -0.01", "Se 1.92 -1.11 -1.75", "Se 1.92 -1.10 1.74", "Se -0.03 2.26 1.72", "Se -1.97 -1.10 1.72", "Se -0.03 2.26 -1.73", "Se -1.97 -1.11 -1.73", "W 1.77 -2.96 0.00", "W 3.45 -0.06 0.00", "W 1.66 3.06 0.00", "W -1.82 -2.96 0.00", "W -1.68 3.11 0.00", "W -3.53 -0.10 0.00"], "next_states_found": [{"higher_by_eV": {"HSE06": 0.01}, "net_spin_μB": 0, "structure": "One La lies on a site of W, with 6 Se at 2.82 (×2) and 2.84 (×4) Å and 6 W at 3.45 (×2), 3.48 (×2) and 3.53 (×2) Å. Its moments are opposed (a broken-symmetry state), so this isn't a true gap between multiplets."}]}, {"charge": 0, "method": "HSE06", "net_spin_μB": 3, "structure": "One La lies on a site of W, with 6 Se at 2.83 Å and 6 W at 3.46 Å.", "largest_moments_μB": ["W 0.35", "W 0.35", "W 0.35", "W 0.35", "W 0.35", "W 0.35", "La 0.26"], "Bader_charges_e": ["La +1.56"], "one_electron_levels_in_the_gap_eV": {"HSE06": ["1.53: up, empty, 71% on W, 27% on Se", "2.03 (×2): up, empty, 51% on W, 47% on Se", "0.89 (×2): down, empty, 65% on W, 28% on Se, 6% on La", "1.02: down, empty, 53% on W, 38% on Se, 9% on La"], "r²SCAN+rVV10 with spin–orbit coupling": ["0.33 (×2): empty", "0.40: empty", "1.12: empty", "1.24: empty"]}, "nearest_atoms": ["La 0.00 0.00 -0.01", "Se 1.93 -1.11 1.75", "Se 0.00 2.23 1.75", "Se -1.93 -1.11 1.75", "Se 0.00 2.23 -1.75", "Se 1.93 -1.12 -1.75", "Se -1.93 -1.12 -1.75", "W -1.66 3.04 0.00", "W 1.80 -2.96 0.00", "W 3.46 -0.08 0.00", "W 1.66 3.04 0.00", "W -3.46 -0.08 0.00", "W -1.80 -2.96 0.00"], "next_states_found": [{"higher_by_eV": {"HSE06": 0.02}, "net_spin_μB": 1, "structure": "One La lies on a site of W, with 6 Se at 2.83 Å and 6 W at 3.46 Å. Its moments are opposed (a broken-symmetry state), so this isn't a true gap between multiplets."}]}, {"charge": -1, "method": "HSE06", "net_spin_μB": 2, "structure": "One La lies on a site of W, with 6 Se at 2.82 (×4) and 2.84 (×2) Å and 6 W at 3.43 (×2) and 3.46 (×4) Å.", "largest_moments_μB": ["W 0.39", "W 0.39", "W 0.32", "W 0.32", "La 0.18"], "Bader_charges_e": ["La +1.54"], "one_electron_levels_in_the_gap_eV": {"HSE06": ["0.08: up, filled, 58% on W, 37% on Se, 5% on La", "0.33: up, filled, 60% on W, 33% on Se, 7% on La", "1.71: up, empty, 67% on W, 31% on Se", "2.06: up, empty, 50% on W, 48% on Se", "0.35: down, filled, 64% on W, 30% on Se, 6% on La", "0.99: down, empty, 65% on W, 29% on Se, 6% on La", "1.05: down, empty, 55% on W, 37% on Se, 9% on La"], "r²SCAN+rVV10 with spin–orbit coupling": ["0.19 (×2): filled", "0.43 (×2): empty", "1.30 (×2): empty"]}, "charge_correction_eV": 0.76, "nearest_atoms": ["La 0.00 0.00 0.00", "Se 0.02 2.21 1.75", "Se 0.01 2.21 -1.75", "Se 1.92 -1.09 1.75", "Se 1.92 -1.09 -1.75", "Se -1.93 -1.11 1.76", "Se -1.93 -1.11 -1.76", "W 3.43 0.00 0.00", "W 1.71 2.97 0.00", "W -1.63 3.04 0.00", "W 1.82 -2.93 0.00", "W -1.80 -2.95 0.00", "W -3.46 -0.08 0.00"], "next_states_found": [{"higher_by_eV": {"HSE06": 0.01}, "net_spin_μB": 0, "structure": "One La lies on a site of W, with 6 Se at 2.82 (×4) and 2.84 (×2) Å and 6 W at 3.43 (×2) and 3.46 (×4) Å. Its moments are opposed (a broken-symmetry state), so this isn't a true gap between multiplets."}]}, {"charge": -2, "method": "HSE06", "net_spin_μB": 1, "structure": "One La lies on a site of W, with 6 Se at 2.80 (×2) and 2.83 (×4) Å and 6 W at 3.40 (×2), 3.43 (×2) and 3.46 (×2) Å.", "largest_moments_μB": ["W 0.36", "W 0.36", "La 0.09"], "Bader_charges_e": ["La +1.53"], "one_electron_levels_in_the_gap_eV": {"HSE06": ["0.20: up, filled, 62% on W, 34% on Se", "0.40: up, filled, 68% on W, 27% on Se, 5% on La", "0.50: up, filled, 54% on W, 37% on Se, 9% on La", "1.93: up, empty, 62% on W, 36% on Se", "0.42: down, filled, 67% on W, 27% on Se, 5% on La", "0.50: down, filled, 58% on W, 34% on Se, 8% on La", "1.13: down, empty, 58% on W, 34% on Se, 8% on La"], "r²SCAN+rVV10 with spin–orbit coupling": ["0.01: filled", "0.21: filled", "0.25: filled", "0.33: filled", "0.37: filled", "0.53: empty", "1.38: empty"]}, "charge_correction_eV": 3.05, "nearest_atoms": ["La 0.00 0.00 0.00", "Se 1.88 -1.09 1.77", "Se 1.88 -1.09 -1.77", "Se -0.01 2.22 -1.76", "Se -1.93 -1.10 -1.76", "Se -0.01 2.22 1.76", "Se -1.93 -1.10 1.76", "W 1.72 -2.93 0.00", "W 3.40 -0.02 0.00", "W 1.68 2.99 0.00", "W -1.75 -2.95 0.00", "W -1.65 3.04 0.00", "W -3.46 -0.10 0.00"]}], "run_times": ["r²SCAN+rVV10 single point in our DFT code (48 atoms): 18 s on 4 vCPUs (AMD EPYC).", "r²SCAN+rVV10 rough relaxations of the search, up to eight in turn, in our DFT code, 17 runs (48 atoms): 32 to 1,776 s each on 4 vCPUs (AMD EPYC, Intel Xeon).", "relaxations with a learned potential, and not DFT (48 atoms): 8 s on one shared H100.", "relaxations with the learned potential PET-MAD, and not DFT (48 atoms): 128 s on 16 vCPUs (AMD EPYC).", "r²SCAN+rVV10 single point in our DFT code, 7 runs (108 atoms): 36 to 258 s each on 16 vCPUs (AMD EPYC, Intel Xeon).", "r²SCAN+rVV10 relaxation in our DFT code, 9 runs (108 atoms): 102 to 335 s each on 16 vCPUs (AMD EPYC, Intel Xeon).", "HSE06 single point in our DFT code (108 atoms): 14 s on one H200.", "HSE06 relaxation in our DFT code, 12 runs (108 atoms): 14 to 35 s each on one H100.", "HSE06 search for a lower electronic state in our DFT code, 5 runs (108 atoms): 42 to 55 s each on one H100.", "r²SCAN+rVV10 search for a lower electronic state in our DFT code, 7 runs (108 atoms): 179 to 3,292 s each on 16 vCPUs (AMD EPYC, Intel Xeon).", "screened hybrid single point in our DFT code (108 atoms): 24 s on one H100.", "screened hybrid single point with a search for a lower electronic state in our DFT code, 5 runs (108 atoms): 97 to 125 s each on one H100.", "rev-vdW-DF2 single point in our DFT code (108 atoms): 27 s on 16 vCPUs (AMD EPYC).", "rev-vdW-DF2 relaxation with a search for a lower electronic state in our DFT code, 5 runs (108 atoms): 209 to 669 s each on 16 vCPUs (AMD EPYC, Intel Xeon).", "r²SCAN+rVV10 spin–orbit single point in our DFT code (108 atoms): 14 s on one H100.", "r²SCAN+rVV10 spin–orbit single point with a search for a lower electronic state in our DFT code, 5 runs (108 atoms): 45 to 101 s each on one H100."]}